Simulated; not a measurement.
{"formula": "CaSn3O(PO4)3", "space_group": "P2_1/m", "property": "Mössbauer parameters", "of": {"nucleus": "119Sn"}, "method": {"name": "r²SCAN", "program": "dft", "known_error": "In our tests its isomer shifts missed 27 measured ones by 0.12 mm/s on average, and its splittings were typically a quarter off, and too large for tin(II)."}, "notes": ["The parameters are for atoms at rest. Velocities are for the γ ray of 23.87 keV. The splitting has the sign of eQVzz, for the excited level's tabulated quadrupole moment Q of −132 mb (Stone, IAEA, INDC(NDS)-0833, 2021). A site's number counts its element's sites in the structure's order.", "The isomer shift is against CaSnO₃ or SnO₂, from the density at the nucleus by a straight line that is fitted to the measured shifts of 27 sites. How well it ranks similar crystals hasn't been tested.", "Spin–orbit coupling is left out, which can move the gradients at and beside Sn. In our tests it moved some heavy elements' by next to nothing, and Bi's in Bi₂Se₃ by over half.", "Where the asymmetry is near 1, the signs and Vzz's axis say little."], "structure": {"cell": {"a": 7.671, "b": 6.722, "c": 11.029, "beta": 99.31}, "sites": [["Ca", "2e", 0.3449, 0.25, 0.7932], ["Sn", "2a", 0, 0, 0], ["Sn", "2e", 0.328, 0.25, 0.2441], ["Sn", "2e", 0.7415, 0.25, 0.4586], ["P", "2e", 0.1885, 0.25, 0.5169], ["P", "2e", 0.6629, 0.25, 0.0908], ["P", "2e", 0.7629, 0.25, 0.7558], ["O", "2e", 0.0086, 0.25, 0.4357], ["O", "2e", 0.1354, 0.25, 0.0967], ["O", "2e", 0.3242, 0.25, 0.423], ["O", "2e", 0.5244, 0.25, 0.9787], ["O", "2e", 0.5771, 0.25, 0.2114], ["O", "2e", 0.8726, 0.25, 0.655], ["O", "2e", 0.8997, 0.25, 0.8805], ["O", "4f", 0.2194, 0.5587, 0.8969], ["O", "4f", 0.2292, 0.0723, 0.604], ["O", "4f", 0.3592, 0.5673, 0.2431]], "relaxed_in": "r²SCAN", "starting_structure": "a calculated one from the Materials Project"}, "values": {"sites": {"Sn1": {"isomer_shift_mm_per_s": 1.97, "quadrupole_splitting_mm_per_s": -0.72, "Vzz_1e21_V_per_m2": 7.9, "asymmetry": 0.76, "Vzz_axis": "at 85° to its shortest bond (to O)"}, "Sn2": {"isomer_shift_mm_per_s": 0.59, "quadrupole_splitting_mm_per_s": -0.85, "Vzz_1e21_V_per_m2": 9.26, "asymmetry": 0.85, "Vzz_axis": "along b (towards a neighbouring O)"}, "Sn3": {"isomer_shift_mm_per_s": 3.54, "quadrupole_splitting_mm_per_s": 1.83, "Vzz_1e21_V_per_m2": -21.2, "asymmetry": 0.51, "Vzz_axis": "at 13° to its shortest bond (to O)"}}, "mean_isomer_shift_mm_per_s": 2.03}, "ground_state": {"method": "r²SCAN", "program": "dft", "energy_above_hull_meV_per_atom": 132, "magnetic_order": "none"}, "notes_on_the_results": {"notes": ["By Löwdin's projections, Sn1's valence shell holds 1.24 s and 1.30 p electrons, of which the p orbital along the axis of Vzz holds 0.40 electrons, and the two across it 0.45 each on average; Sn2's valence shell holds 0.93 s and 1.36 p electrons, of which the p orbital along the axis of Vzz holds 0.45 electrons, and the two across it 0.46 each on average; Sn3's valence shell holds 1.75 s and 1.25 p electrons, of which the p orbital along the axis of Vzz holds 0.55 electrons, and the two across it 0.35 each on average. These counts move charge from anions to cations, so they compare only between sites with like neighbours, and to about 0.03 electron. In our tests such counts followed large changes of a gradient, but not always those of about 10%. In a few test crystals an s electron was worth about +3.6 mm/s of shift, and a p electron −0.4.", "The remaining notes are on the crystal's structure and ground state.", "The ground state's Fermi level lies about 2.2 eV above a gap of about 0.5 eV, with 6 electrons between them for every 40 atoms, and about 0.5 eV below a gap of about 0.4 eV, with 2 holes between them for every 40 atoms."]}, "run_times": {"this_property": ["r²SCAN single point with electric field gradients, 2 runs (40 atoms): 20 s (96 k-points) and 88 s (200 k-points) on 16 vCPUs.", "r²SCAN single point (40 atoms, 168 k-points): 91 s on 16 vCPUs (Intel Xeon).", "Together these used 53 vCPU-minutes."]}}